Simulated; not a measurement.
{"formula": "Ca2AsI", "space_group": "R-3m", "property": "Seebeck coefficient against doping and temperature", "of": {"carriers": "holes"}, "method": {"name": "Boltzmann equation at a constant relaxation time, on HSE06's bands with spin–orbit coupling, as our own script fitted them to its levels and r²SCAN's", "program": "The DFT code and BoltzTraP2 26.3.1", "known_error": "In our only tests with gaps over 1 eV in r²SCAN, on three oxides and TiCoSb, whose gaps reach 2.2 eV, it fell short of all 14 measured coefficients, typically by a third."}, "notes": ["BoltzTraP2 interpolated the bands from 194 k-points that symmetry leaves distinct, and misses further points near the edges by about 1 meV.", "Each mass is that of one parabolic band with as many holes and the same conductivity or Seebeck coefficient.", "The values without an axis are for grains of all orientations side by side.", "While one sign of carrier conducts, the coefficient depends on how the relaxation time changes with energy, and not on its length. The second set of values has scattering in proportion to the density of states, which in doped crystals missed measurements by more, nearly always falling short, and sometimes had the wrong sign.", "Doping only moves the Fermi level in the static crystal's bands, which is crude at 10²¹ per cm³. Phonon drag and polarons are left out, and whether the crystal can be so doped or so heated isn't calculated.", "The remaining notes are on the crystal's structure and ground state.", "The gap in r²SCAN+rVV10 is typically 20 to 30% too narrow, by our tests."], "structure": {"cell": {"a": 4.361, "c": 22.166}, "sites": [["Ca", "6c", 0, 0, 0.2683], ["As", "3a", 0, 0, 0], ["I", "3b", 0, 0, 0.5]], "relaxed_in": "r²SCAN+rVV10", "starting_structure": "a measured one from the Crystallography Open Database"}, "values": {"net_doping_per_cm3": [1e+18, 1e+19, 1e+20, 1e+21], "seebeck_coefficient_microvolt_per_K": {"300 K": [466, 275, 128, 73], "600 K": [627, 431, 254, 142], "900 K": [734, 537, 347, 193]}, "seebeck_coefficient_with_scattering_by_density_of_states_microvolt_per_K": {"300 K": [378, 187, 38, 16], "600 K": [502, 305, 125, 40], "900 K": [589, 392, 203, 80]}, "seebeck_coefficient_by_axis_microvolt_per_K": {"a": {"300 K": [463, 272, 126, 81], "600 K": [633, 437, 262, 153], "900 K": [745, 548, 358, 202]}, "c": {"300 K": [482, 290, 135, 22], "600 K": [598, 401, 213, 49], "900 K": [657, 459, 265, 86]}}, "conductivity_over_relaxation_time_1e18_per_ohm_m_s": {"300 K": [0.028, 0.27, 2.0, 12], "600 K": [0.017, 0.17, 1.5, 11], "900 K": [0.013, 0.13, 1.3, 11]}, "conductivity_over_relaxation_time_by_axis_1e18_per_ohm_m_s": {"a": {"300 K": [0.035, 0.33, 2.4, 15], "600 K": [0.021, 0.21, 1.9, 15], "900 K": [0.018, 0.18, 1.7, 16]}, "c": {"300 K": [0.014, 0.13, 1.1, 4.8], "600 K": [0.0084, 0.083, 0.74, 3.7], "900 K": [0.0051, 0.051, 0.47, 2.8]}}, "fermi_level_below_the_valence_band_top_eV": {"300 K": [-0.08, -0.01, 0.07, 0.21], "600 K": [-0.23, -0.11, 0.01, 0.19], "900 K": [-0.43, -0.25, -0.07, 0.15]}, "conductivity_mass_in_electron_masses": {"300 K": [1.0, 1.1, 1.4, 2.4], "600 K": [1.6, 1.7, 1.8, 2.5], "900 K": [2.1, 2.1, 2.2, 2.5]}, "seebeck_mass_in_electron_masses": {"300 K": [0.81, 0.83, 1.1, 2.5], "600 K": [1.4, 1.4, 1.6, 2.8], "900 K": [2.2, 2.2, 2.3, 3.0]}, "highest_power_factor_over_relaxation_time_1e10_W_per_m_K2_s": {"300 K": 6.2, "600 K": 23, "900 K": 42}, "doping_at_that_power_factor_per_cm3": {"300 K": 1e+21, "600 K": 1e+21, "900 K": 1e+21}, "seebeck_coefficient_at_that_power_factor_microvolt_per_K": {"300 K": 73, "600 K": 142, "900 K": 193}, "with_a_coefficient_of_at_least_100_microvolt_per_K": {"highest_power_factor_over_relaxation_time_1e10_W_per_m_K2_s": {"300 K": 3.7}, "doping_at_that_power_factor_per_cm3": {"300 K": 2e+20}, "seebeck_coefficient_at_that_power_factor_microvolt_per_K": {"300 K": 101}}, "gap_of_these_bands_eV": 2.08}, "ground_state": {"method": "r²SCAN+rVV10", "program": "dft", "energy_above_hull_meV_per_atom": 0, "magnetic_order": "none"}, "notes_on_the_results": {"notes": ["The bands are r²SCAN's, corrected by a fit to HSE06's own levels at 56 k-points. Near the edges the fit misses a point that is left out of it by about 3 meV, on average.", "The bands have a gap of 2.08 eV, against a gap of 1.73 eV in r²SCAN with spin–orbit coupling.", "Within 0.3 eV of their top, the valence bands have maxima at Γ (one valley) and at Γ (one valley, 0.16 eV lower).", "The highest power factor is sought among the dopings of 10¹⁷ to 10²¹ per cm³ that give the coefficient the carriers' own sign, and leave the Fermi level within 0.5 eV of the gap. At 300, 600 and 900 K it is still rising at one of those limits. At 300 K its coefficient is under 100 μV/K in size, so the carriers' own conduction of heat would leave a poor thermoelectric."]}, "run_times": {"this_property": ["r²SCAN single point, 2 runs (4 atoms): 5 s (81 k-points) and 7 s (392 k-points) on 4 vCPUs (Intel Xeon).", "r²SCAN single point with band energies, 2 runs (4 atoms, 81 k-points): 3 s (bands at 8 k-points) and 7 s (bands at 68 k-points) on 4 vCPUs.", "r²SCAN+SOC single point with band energies, 4 runs (4 atoms, 81 k-points): from 7 s (bands at 3 k-points) to 17 s (bands at 48 k-points) on 4 vCPUs (AMD EPYC), summing to 40 s.", "r²SCAN+SOC single point with band energies, 2 runs (4 atoms, 81 k-points): 10 s (bands at 70 k-points) and 16 s (bands at 130 k-points) on 16 vCPUs (AMD EPYC).", "Gaussian-process model of a hybrid's correction to the bands, 3 runs: 1 s each on 4 vCPUs, summing to 3 s.", "HSE06+SOC single point with band energies, 2 runs (4 atoms, 49 k-points, light settings): 43 s (bands at 20 k-points) and 46 s (bands at 28 k-points) on 16 vCPUs (AMD EPYC).", "BoltzTraP2, band interpolation and Boltzmann transport (4 atoms, 4 bands, 194 irreducible k-points): 6 s on 4 vCPUs (AMD EPYC).", "BoltzTraP2, band interpolation and search for valleys (4 atoms, 4 bands, 194 irreducible k-points): 3 s on 4 vCPUs (AMD EPYC).", "Together these used 36 vCPU-minutes."]}}